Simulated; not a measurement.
{"formula": "EuSe2", "space_group": "I4/mcm", "property": "the band gap in the modified Becke–Johnson potential, a semilocal stand-in for a hybrid", "method": {"name": "the mBJ potential, starting from the crystal as relaxed in r²SCAN+rVV10", "program": "VASP 6.6.1", "run_in": "mBJ", "in_general": "Tran and Blaha's potential (2009) is made for gaps. It is self-consistent on the ground state's structure and magnetic order, without spin–orbit coupling. In our tests against measured gaps, it erred by 0.2 eV without bias for 29 common s–p semiconductors, where r²SCAN was 0.55 too low. mBJ averaged 0.7 too low for wide-gap insulators, 0.4 for empty d shells and 1.3 for copper(I). Open d shells can be far off. VASP gives the potential and its levels, and our own scripts find the band edges.", "caveats": ["In an insulator, potentials of this kind put the f levels of Eu too near the Fermi level. So a real gap that involves them usually comes out too small, and is often missing where the shell holds electrons. With a partly filled shell mBJ's gap can also depend on the program. In our four tests, VASP and an all-electron code differed by 0.2 eV with Gd, and by 0.6 to 1.2 with Eu or Np, in both directions.", "The ground state's runs didn't search the filling of the open d or f shell, so a state of lower energy, perhaps with a gap, may have been missed.", "The authors of mBJ fitted its two parameters to the measured band gaps of 23 solids, and this crystal may have been among them."]}, "notes": ["In an insulator, potentials of this kind put the f levels of Eu too near the Fermi level. So a real gap that involves them usually comes out too small, and is often missing where the shell holds electrons. With a partly filled shell mBJ's gap can also depend on the program. In our four tests, VASP and an all-electron code differed by 0.2 eV with Gd, and by 0.6 to 1.2 with Eu or Np, in both directions."], "values": {"band_gap_in_mBJ_in_eV": 0, "excess_of_the_least_direct_gap_over_the_band_gap_in_mBJ_in_eV": null}, "structure": {"cell": {"a": 6.342, "c": 7.621}, "sites": [["Eu", "4a", 0, 0, 0.25], ["Se", "8h", 0.1367, 0.6367, 0]], "relaxed_in": "r²SCAN+rVV10", "starting_structure": "a calculated one from the Alexandria database"}, "notes_on_the_results": {"notes": ["Band gap in mBJ, by VASP, on the structure and in the magnetic order that r²SCAN+rVV10 gave: none, as the valence and conduction bands overlap, by at least 0.15 eV. It keeps the ground state's symmetry and order of moments, so a gapped state with the orbitals or the charges ordered otherwise would be missed.", "The potential's strength c, which follows from the cell's mean of |∇ρ|/ρ, is 1.25. Becke and Johnson's own potential has c = 1.", "Band gap in r²SCAN+rVV10 itself, by our DFT code in the ground state: none, as the valence and conduction bands overlap, by at least 0.27 eV.", "Moments within atomic spheres in mBJ: Eu 6.68 μB (r²SCAN+rVV10 has 6.79)."]}, "run_times": {"this_calculation": ["VASP, mBJ ground state and band-edge search, including its r²SCAN start (6 atoms, 144 k-points, spin-polarised): 4.6 min on 16 vCPUs (Intel Xeon)."]}}